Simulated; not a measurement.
{"formula": "MnC6O6N2H6S2F6", "space_group": "P-1", "property": "dielectric response", "method": {"name": "r²SCAN+U+rVV10 (U = 1.7 eV on Mn) finite displacements for the vibrations and the Born charges, by forces and Berry phases, and HSE06 perturbation theory for the electronic permittivity, at 0 K, in its magnetic order", "program": "dft", "known_error": "In our tests of this method on magnetic insulators in which HSE06 gave a value, most of them with a U, the electronic permittivity was typically 5% from the measured one (12 crystals, whose mean errors reached 10%), and the static one typically 7% (15, many measured at room temperature, whose mean errors reached 21%), but no tested crystal was molecular or hydrogen-bonded or was made of layers or chains."}, "notes": ["Perturbation theory here doesn't take r²SCAN with spin, so the electronic permittivity is HSE06's, on the same structure.", "Harmonic stretches of bonds to H lie several per cent above the real ones.", "Any group that turns in the real crystal, and would add to the static permittivity, is held here in one orientation.", "The indices and the reflectance, at normal incidence, hold well below the gap and above the vibrations, and the polarisability is by Clausius and Mossotti's relation. A single permittivity is a mean over directions, and the single index and the reflectance follow from the mean electronic permittivity. The principal indices are listed lowest first, and the birefringence is their spread.", "Tensors have x along a and y in the plane of a and b, and a Born tensor is that of the atom at its site's listed position, with a row for each direction of the field. An element's sites are numbered in the structure's order.", "The listed frequencies are harmonic, at Γ and transverse, with each degenerate set given once. Stability away from Γ wasn't calculated.", "The remaining notes are on the crystal's structure and ground state.", "In our tests on oxides of divalent Mn or Ni, the gap in r²SCAN with a U was mostly too narrow, by up to 1.8 eV.", "r²SCAN+U+rVV10 can choose the wrong magnetic order, or give one to a crystal that really has none."], "caution": "Some of these results are doubtful; see the notes after them.", "structure": {"cell": {"a": 5.145, "b": 8.052, "c": 8.823, "alpha": 77.67, "beta": 75.42, "gamma": 75.4}, "sites": [["Mn", "1a", 0, 0, 0], ["C", "2i", 0.0794, 0.2991, 0.1617], ["C", "2i", 0.2306, 0.4123, 0.1906], ["C", "2i", 0.4168, 0.7813, 0.4259], ["O", "2i", 0.2153, 0.8246, 0.1738], ["O", "2i", 0.3384, 0.3712, 0.8206], ["O", "2i", 0.3844, 0.0547, 0.8488], ["N", "2i", 0.0358, 0.7924, 0.8665], ["H", "2i", 0.1272, 0.4651, 0.2993], ["H", "2i", 0.2414, 0.5197, 0.0921], ["H", "2i", 0.4376, 0.3401, 0.2001], ["S", "2i", 0.4883, 0.7941, 0.2088], ["F", "2i", 0.2755, 0.932, 0.4694], ["F", "2i", 0.2726, 0.6584, 0.4963], ["F", "2i", 0.3458, 0.2608, 0.5255]], "relaxed_in": "r²SCAN+U+rVV10 (U = 1.7 eV on Mn)", "starting_structure": "a measured one from the Crystallography Open Database"}, "values": {"static_permittivity": 3.63, "electronic_permittivity": 2.22, "ionic_permittivity": 1.41, "refractive_index": 1.49, "principal_refractive_indices": [1.45, 1.46, 1.556], "birefringence": 0.106, "reflectance_below_the_gap": 0.039, "electronic_polarisability_Å3_per_formula_unit": 23.3, "static_permittivity_tensor": [[3.91, 0.04, 0.02], [0.04, 3.67, -0.06], [0.02, -0.06, 3.31]], "electronic_permittivity_tensor": [[2.28, 0.14, 0.05], [0.14, 2.25, 0.04], [0.05, 0.04, 2.12]], "born_charges_e": [{"site": "Mn", "mean": 2.49, "tensor": [[2.88, 0.07, 0.32], [0.27, 2.34, -0.17], [-0.07, -0.14, 2.25]]}, {"site": "C1", "mean": 0.56, "tensor": [[0.74, 0.4, 0.05], [0.37, 0.63, 0.09], [0.1, 0.11, 0.3]]}, {"site": "C2", "mean": -0.13, "tensor": [[-0.22, -0.17, -0.02], [-0.2, -0.16, 0], [-0.07, -0.03, -0.01]]}, {"site": "C3", "mean": 1.92, "tensor": [[1.84, -0.01, 0.01], [0.05, 1.89, -0.04], [-0.01, 0, 2.02]]}, {"site": "O1", "mean": -1.39, "tensor": [[-2.12, 0.23, -0.53], [0.29, -1.0, 0.21], [-0.58, 0.22, -1.04]]}, {"site": "O2", "mean": -1.13, "tensor": [[-0.92, 0.22, 0.1], [0.32, -1.6, -0.19], [0.08, -0.22, -0.87]]}, {"site": "O3", "mean": -1.36, "tensor": [[-1.55, -0.62, 0.49], [-0.49, -1.36, 0.37], [0.51, 0.47, -1.16]]}, {"site": "N", "mean": -0.77, "tensor": [[-0.85, -0.3, -0.13], [-0.23, -0.89, -0.23], [-0.05, -0.16, -0.56]]}, {"site": "H1", "mean": 0.13, "tensor": [[0.13, -0.03, 0.04], [-0.04, 0.16, -0.06], [0.02, -0.07, 0.12]]}, {"site": "H2", "mean": 0.14, "tensor": [[0.13, -0.02, -0.03], [-0.04, 0.19, 0.02], [-0.03, 0.02, 0.09]]}, {"site": "H3", "mean": 0.14, "tensor": [[0.17, -0.02, -0.02], [0.02, 0.07, -0.01], [-0.02, -0.01, 0.18]]}, {"site": "S", "mean": 2.78, "tensor": [[3.27, 0.3, -0.1], [-0.15, 2.99, -0.12], [0.08, -0.28, 2.1]]}, {"site": "F1", "mean": -0.69, "tensor": [[-0.33, 0.19, 0.08], [0.17, -1.05, -0.36], [0.06, -0.33, -0.68]]}, {"site": "F2", "mean": -0.73, "tensor": [[-0.65, -0.35, 0.34], [-0.36, -0.68, 0.34], [0.3, 0.29, -0.87]]}, {"site": "F3", "mean": -0.72, "tensor": [[-1.08, 0.15, -0.45], [0.15, -0.34, 0.07], [-0.37, 0.05, -0.74]]}], "infrared_active_frequencies_cm-1": [27, 44, 64, 100, 113, 118, 134, 141, 162, 170, 182, 191, 239, 245, 285, 323, 351, 362, 411, 416, 510, 518, 570, 581, 617, 761, 964, 1015, 1033, 1040, 1132, 1162, 1194, 1209, 1296, 1377, 1421, 1432, 2323, 3049, 3133, 3147], "permittivity_that_each_adds": [0.01, 0.02, 0.0, 0.04, 0.2, 0.08, 0.01, 0.07, 0.12, 0.27, 0.05, 0.07, 0.03, 0.05, 0.05, 0.01, 0.01, 0.01, 0.0, 0.01, 0.01, 0.01, 0.0, 0.01, 0.07, 0.0, 0.0, 0.05, 0.0, 0.0, 0.02, 0.02, 0.07, 0.01, 0.04, 0.0, 0.0, 0.0, 0.0, 0.0, 0.0, 0.0], "other_optical_frequencies_cm-1": [45, 55, 70, 75, 94, 97, 125, 130, 136, 153, 174, 186, 213, 228, 241, 322, 356, 359, 408, 416, 510, 519, 570, 579, 631, 762, 963, 1032, 1037, 1039, 1131, 1180, 1189, 1219, 1312, 1371, 1426, 1440, 2322, 3048, 3133, 3147], "highest_polar_longitudinal_frequency_cm-1": 3148}, "ground_state": {"method": "r²SCAN+U+rVV10", "program": "dft", "energy_above_hull_meV_per_atom": 286, "magnetic_order": "ferromagnetic", "kind_of_order_is_decided_in_this_method": false}, "notes_on_the_results": {"notes": ["Of the 1.41 that the ions add to the mean permittivity, 0.27 comes from the vibration at 170 cm⁻¹ (kinetic energy 42% Mn, 24% O and 15% N), 0.20 from that at 113 cm⁻¹ (24% C, 20% Mn, 17% O and 17% N) and 0.12 from that at 162 cm⁻¹ (38% N, 19% Mn and 15% C). The polar vibrations' mean frequency, weighted by what each adds and taken over inverse squares, is 173 cm⁻¹. That leaves out those under 113 cm⁻¹, which together add only 0.07.", "The lowest optical vibration's kinetic energy is 59% F, 20% O and 10% C, and the highest one's 91% H.", "The lowest vibration at Γ, at 27 cm⁻¹, is too near zero to tell whether the crystal would distort.", "The structure's symmetry forbids piezoelectricity.", "For comparison, the crystal was relaxed again and calculated wholly in PBEsol, with a U of 3.9 eV on Mn, without dispersion forces. Its volume there is 31.2% larger. Its gap on the k-mesh is then 4.69 eV. That gives a mean electronic permittivity of 2.00 and a static one of 3.39, with the lowest vibration at 20 cm⁻¹. That relaxation, and any run in PBEsol with phonons or Berry phases, count in this record's times, but not in its values.", "The remaining notes are on the crystal's structure and ground state.", "The crystal's relaxation moved far from the starting structure.", "Its volume ends 9% smaller and its cell's c ends 10% shorter than in the measured structure from which it began. The calculation leaves out thermal and zero-point expansion.", "The magnetic order is undecided, since the lowest states are too close to rank with confidence.", "The gap depends on the order: in r²SCAN+U+rVV10 and on the same k-points, another state, with opposed spins and no net moment, has a gap that is 0.16 eV wider."]}, "run_times": {"this_property": ["r²SCAN+U+rVV10 finite-difference Γ-point phonons with their ground state (29 atoms, 36 k-points, spin-polarised): 15 min on 16 vCPUs (AMD EPYC).", "r²SCAN+U+rVV10 single point with Berry-phase polarisation, 88 runs (29 atoms, 45 k-points, spin-polarised): 13 to 24 s each on 16 vCPUs, summing to 26 min.", "HSE06 single point (29 atoms, 12 k-points, spin-polarised): 26 s on 16 vCPUs (AMD EPYC).", "HSE06 DFPT permittivity and Born charges with their ground state (29 atoms, 12 k-points, further k-points of its own for the field's response, spin-polarised): 3.6 min on 32 vCPUs (AMD EPYC).", "PBEsol+U single point (29 atoms, 36 k-points, spin-polarised): 9 s on 16 vCPUs (AMD EPYC).", "PBEsol+U relaxation, 3 runs (29 atoms, spin-polarised): from 10 s (24 k-points, 2 steps) to 82 s (36 k-points, 22 steps) on 16 vCPUs (AMD EPYC), summing to 2.0 min.", "PBEsol+U single point with band energies, 3 runs (29 atoms, 96 k-points, spin-polarised): from 23 s (bands at 15 k-points) to 44 s (bands at 111 k-points) on 16 vCPUs (AMD EPYC), summing to 97 s.", "PBEsol+U DFPT Γ-point phonons, permittivity and Born charges with their ground state (29 atoms, 24 k-points, further k-points of its own for the field's response, spin-polarised): 2.1 min on 16 vCPUs (AMD EPYC).", "Together these used 15 vCPU-hours."]}}